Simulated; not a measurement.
{"formula": "MgPtGa2", "space_group": "Cmcm", "property": "electric field gradients and quadrupole couplings", "method": {"name": "r²SCAN", "program": "dft", "known_error": "These runs use's own PAW data, which differ from the ground state's."}, "notes": ["The gradients are for atoms at rest. Vzz is the tensor's principal value of largest size. A coupling is the size of eQVzz/h, for the isotope's tabulated quadrupole moment Q (Stone, IAEA, INDC(NDS)-0833, 2021).", "Spin–orbit coupling is left out, which can move the gradients at and beside Pt. In our tests it moved some heavy elements' by next to nothing, and Bi's in Bi₂Se₃ by over half.", "We haven't compared a gradient at Pt with measurement, so the known error doesn't cover it."], "caution": "Some of these results are doubtful; see the notes after them.", "structure": {"cell": {"a": 3.975, "b": 9.223, "c": 7.428}, "sites": [["Mg", "4c", 0, 0.0727, 0.25], ["Pt", "4c", 0, 0.7856, 0.25], ["Ga", "8f", 0, 0.361, 0.0479]], "relaxed_in": "r²SCAN", "starting_structure": "a calculated one from the Open Quantum Materials Database"}, "values": {"sites": {"Mg": {"Vzz_1e21_V_per_m2": 2.63, "asymmetry": 0.94, "isotope": "25Mg", "quadrupole_coupling_size_MHz": 12.7, "highest_NQR_line_MHz": 3.38}, "Pt": {"Vzz_1e21_V_per_m2": 5.55, "asymmetry": 0.67, "Vzz_axis": "along b (towards a neighbouring Mg)"}, "Ga": {"Vzz_1e21_V_per_m2": 3.79, "asymmetry": 0.24, "isotope": "69Ga", "quadrupole_coupling_size_MHz": 15.7, "highest_NQR_line_MHz": 7.91}}}, "ground_state": {"method": "r²SCAN", "program": "dft", "energy_above_hull_meV_per_atom": 0, "magnetic_order": "none"}, "notes_on_the_results": {"notes": ["At Pt, a coarser mesh of k-points changes the gradient by 6%.", "By Löwdin's projections in the DFT code, Pt's d orbitals hold 9.11 electrons, and dxy + dx²−y² − (dxz + dyz)/2 − dz² is −0.10, with z along the axis of Vzz. These counts move charge from anions to cations, so they compare only between sites with like neighbours, and to about 0.03 electron. A positive imbalance makes Vzz more positive, but uneven p orbitals, which aren't counted, often outweigh it.", "The gradient at Pt is what is left of large parts that cancel.", "At Mg and Ga, a coarser mesh of k-points may change the gradient by up to a quarter, or by 0.04 × 10²¹ V/m² where it is small.", "Where the asymmetry is near 1, Vzz's sign and axis say little."]}, "run_times": {"this_property": ["r²SCAN single point with electric field gradients (8 atoms, 2,880 k-points): 1.8 min on 4 vCPUs (Intel Xeon).", "r²SCAN single point with electric field gradients on a coarser k-mesh as a check (8 atoms, 1,512 k-points): 26 s on 4 vCPUs (Intel Xeon).", "r²SCAN single point (8 atoms, 800 k-points): 29 s on 4 vCPUs (AMD EPYC).", "Together these used 11 vCPU-minutes."]}}